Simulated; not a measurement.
{"formula": "Al2GeTe", "space_group": "I-42d", "property": "surface energy and band edges", "of": {"face": "(0 0 1)", "termination": "half a plane of Al, with GeTe at 1.49 Å beneath it as cut"}, "method": {"name": "r²SCAN+rVV10 on a slab, with HSE06 for the band edges that are marked so", "program": "dft", "known_error": "In our tests on ten faces, ionisation energies were on average 0.4 eV off in HSE06 and 0.8 in r²SCAN, and up to 1.1 and 1.7 too low (MgO), and seven faces' affinities 0.3 and 0.4 eV off on average, and up to 0.9 and 1.2; the surface energy is untested."}, "notes": ["The band edges are the crystal's own, and leave out the face's states in the gap.", "The cut leaves half of one plane on each side, and a face that ends in a whole plane can have very different values.", "The cut breaks 5.6 Al–Ge (2.44 Å) and 5.6 Al–Te (2.74 Å) bonds per nm², for the two new faces together.", "The slab is bare and stoichiometric. A learned potential (PET-OMat) chose its cut and starting positions, from which r²SCAN+rVV10 relaxed it, with its middle held. A reconstruction may have been missed.", "The remaining notes are on the crystal's structure and ground state.", "The gap in r²SCAN+rVV10 is typically 20 to 30% too narrow, by our tests.", "With spin–orbit coupling a gap in r²SCAN+rVV10 is usually too narrow, so it needn't be nearer the real one than the gap without."], "caution": "Some of these results are doubtful; see the notes after them.", "structure": {"cell": {"a": 5.963, "c": 11.924}, "sites": [["Al", "8d", 0.207, 0.25, 0.125], ["Ge", "4a", 0, 0, 0], ["Te", "4b", 0, 0, 0.5]], "relaxed_in": "r²SCAN+rVV10", "starting_structure": "a calculated one from the Alexandria database", "slab": {"atoms": 32, "thickness_A": 23.8, "surface_cell": {"a": 5.96, "b": 5.96, "gamma": 90.0}}}, "values": {"surface_energy_J_per_m2": 1.02, "ionisation_energy_eV": 5.09, "electron_affinity_eV": 3.79, "ionisation_energy_hse06_eV": 5.22, "electron_affinity_hse06_eV": 3.61, "gap_at_face_eV": 0.85, "empty_surface_states_below_conduction_bottom_eV": 0.45, "tensile_surface_stress_averaged_over_directions_N_per_m": 0.3, "outer_atoms_move_out_from_slab_middle_A": {"Al": -1.5}}, "ground_state": {"method": "r²SCAN+rVV10", "program": "dft", "energy_above_hull_meV_per_atom": 0, "magnetic_order": "none"}, "notes_on_the_results": {"notes": ["Relaxing moves Al atoms by up to 1.5 Å, so the values are of a face that has rearranged, and may no longer end as it was cut.", "The values leave out spin–orbit coupling, which takes the crystal's gap from 1.30 to 1.15 eV, and can move both band edges."]}, "run_times": {"this_property": ["The learned potential PET-OMat, first guess at the structure, which DFT may not use (8 atoms): 7 s on 4 vCPUs (Intel Xeon).", "The learned potential PET-OMat, screening and relaxations of candidate slabs, 3 runs (at most 128 atoms): from 76 s (1 face) to 4.9 min (13 faces) on 16 vCPUs (AMD EPYC), summing to 8.0 min.", "r²SCAN+rVV10 relaxation in a fixed cell, 2 runs (cell with vacuum): 23 s (24 atoms, 9 k-points, 4 steps) and 51 s (48 atoms, 6 k-points, 7 steps) on 16 vCPUs (Intel Xeon).", "r²SCAN+rVV10 relaxation in a fixed cell, 2 runs (9 k-points, cell with vacuum, 6 steps): 43 s (24 atoms) and 2.5 min (40 atoms) on 4 vCPUs (Intel Xeon).", "r²SCAN+rVV10 single point, 9 runs: from 6 s (8 atoms, 54 k-points) to 2.0 min (48 atoms, 15 k-points, cell with vacuum) on 4 vCPUs, summing to 6.2 min.", "r²SCAN+rVV10 single point, 2 runs (32 atoms, cell with vacuum): 15 s (12 k-points) and 2.4 min (80 k-points) on 16 vCPUs.", "r²SCAN+rVV10 single point with band energies, 3 runs (cell with vacuum): from 38 s (40 atoms, 9 k-points, bands at 20 k-points) to 95 s (64 atoms, 15 k-points, bands at 18 k-points) on 16 vCPUs (AMD EPYC), summing to 3.1 min.", "r²SCAN+rVV10 single point with band energies (8 atoms, 75 k-points, bands at 1 k-point): 8 s on 4 vCPUs (AMD EPYC).", "HSE06 single point with band energies (8 atoms, 75 k-points, bands at 3 k-points): 17 s on 16 vCPUs (AMD EPYC).", "r²SCAN+rVV10 single point, 3 runs: from 17 s (16 atoms, 30 k-points) to 24 s (24 atoms, 9 k-points, cell with vacuum) on 4 vCPUs (AMD EPYC), summing to 60 s.", "r²SCAN+rVV10 single point, 9 runs: from 22 s (48 atoms, 6 k-points, cell with vacuum) to 2.9 min (64 atoms, 40 k-points, cell with vacuum) on 16 vCPUs (AMD EPYC), summing to 11 min.", "HSE06 single point, 4 runs (cell with vacuum): from 26 s (24 atoms, 4 k-points) to 3.3 min (48 atoms, 6 k-points) on 16 vCPUs (AMD EPYC), summing to 7.0 min.", "r²SCAN+rVV10 relaxation in a fixed cell, 5 runs (cell with vacuum): from 38 s (32 atoms, 16 k-points, 4 steps) to 3.2 min (64 atoms, 20 k-points, 9 steps) on 16 vCPUs (AMD EPYC), summing to 8.8 min.", "r²SCAN+rVV10 single point with band energies (8 atoms, 32 k-points, bands at 1 k-point): 7 s on 4 vCPUs (Intel Xeon 6975P-C).", "Together these used 12 vCPU-hours.", "These runs were for 5 cuts of its faces together."]}}